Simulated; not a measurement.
{"formula": "TiCrRuGa", "space_group": "F-43m", "property": "Bader charges", "method": {"name": "r²SCAN, with Bader's analysis of the density", "program": "our DFT code", "known_error": "In our tests on over 100 crystals, our DFT code's and VASP's mean charges of an element differed by 0.01 e in the median, and by about 0.3 e at most, in perchlorates, where our DFT code's match a calculation with all the electrons."}, "notes": ["A Bader charge is not an oxidation state: in a salt it's usually smaller, and in an alloy it also counts how the atoms share the space.", "Our own script averages the atoms' charges, and gives any maximum of the density on a bond between two like atoms of a non-metal or metalloid to those atoms.", "Electrons between the atoms, as in an electride, count as an atom's unless the density has a maximum there.", "The remaining notes are on the crystal's structure and ground state.", "r²SCAN can give a metal moments that are too large, or that the real one lacks, and can choose the wrong order."], "values": {"mean_charges_e": {"Ti": 1.26, "Cr": 0.36, "Ru": -1.45, "Ga": -0.18}, "mean_basin_volumes_Å3": {"Ti": 9.8, "Cr": 12.5, "Ru": 20.1, "Ga": 14.1}}, "structure": {"cell": {"a": 6.089}, "sites": [["Ti", "4a", 0, 0, 0], ["Cr", "4c", 0.25, 0.25, 0.25], ["Ru", "4d", 0.75, 0.75, 0.75], ["Ga", "4b", 0.5, 0.5, 0.5]], "relaxed_in": "r²SCAN", "starting_structure": "a calculated one from the Open Quantum Materials Database"}, "ground_state": {"method": "r²SCAN", "program": "our DFT code", "energy_above_hull_meV_per_atom": 0, "magnetic_order": "ferromagnetic"}, "run_times": {"this_property": ["Our DFT code, r²SCAN single point with Bader charges (4 atoms, 16×16×16 k-mesh, spin-polarised): 56 s on 4 vCPUs (AMD EPYC)."]}}